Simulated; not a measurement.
{"formula": "Ba2SrSn2Sb4", "space_group": "C2/m", "property": "electric field gradients and quadrupole couplings", "method": {"name": "r²SCAN+rVV10", "program": "dft", "known_error": "In our tests on 74 crystals, 83 quadrupole couplings of various elements lay typically 10% from the measured ones, and within 25% four times in five, though small ones can be far off."}, "notes": ["The gradients are for atoms at rest. Vzz is the tensor's principal value of largest size. A coupling is the size of eQVzz/h, for the isotope's tabulated quadrupole moment Q (Stone, IAEA, INDC(NDS)-0833, 2021). A site's number counts its element's sites in the structure's order.", "Spin–orbit coupling is left out, which can move the gradients at and beside Sn and Sb. In our tests it moved some heavy elements' by next to nothing, and Bi's in Bi₂Se₃ by over half."], "caution": "Some of these results are doubtful; see the notes after them.", "structure": {"cell": {"a": 16.598, "b": 5.265, "c": 7.591, "beta": 106.89}, "sites": [["Ba", "4i", 0.1364, 0, 0.5883], ["Sr", "2a", 0, 0, 0], ["Sn", "4i", 0.3354, 0, 0.9795], ["Sb", "4i", 0.2126, 0, 0.2006], ["Sb", "4i", 0.4928, 0, 0.2947]], "relaxed_in": "r²SCAN+rVV10", "starting_structure": "a calculated one from the Alexandria database"}, "values": {"sites": {"Ba": {"Vzz_1e21_V_per_m2": 2.86, "asymmetry": 0.93, "isotope": "137Ba", "quadrupole_coupling_size_MHz": 16.3, "highest_NQR_line_MHz": 9.27}, "Sr": {"Vzz_1e21_V_per_m2": 1.65, "asymmetry": 0.98, "isotope": "87Sr", "quadrupole_coupling_size_MHz": 12.2, "highest_NQR_line_MHz": 1.87}, "Sn": {"Vzz_1e21_V_per_m2": -11.4, "asymmetry": 0.51}, "Sb1": {"Vzz_1e21_V_per_m2": 19.4, "asymmetry": 0.83, "Vzz_axis": "along b", "isotope": "121Sb", "quadrupole_coupling_size_MHz": 254, "highest_NQR_line_MHz": 69.1}, "Sb2": {"Vzz_1e21_V_per_m2": 36.8, "asymmetry": 0.34, "Vzz_axis": "at 24° to its shortest bond (to Sn)", "isotope": "121Sb", "quadrupole_coupling_size_MHz": 483, "highest_NQR_line_MHz": 142}}}, "ground_state": {"method": "r²SCAN+rVV10", "program": "dft", "energy_above_hull_meV_per_atom": 52, "magnetic_order": "none"}, "notes_on_the_results": {"notes": ["By Löwdin's projections, Sb1's p orbital along the axis of Vzz holds 1.05 electrons, and the two across it 1.29 each on average; Sb2's p orbital along the axis of Vzz holds 0.94 electrons, and the two across it 1.35 each on average. These counts move charge from anions to cations, so they compare only between sites with like neighbours, and to about 0.03 electron. In our tests such counts followed large changes of a gradient, but not always those of about 10%.", "At Ba, Sr and Sn, a coarser mesh of k-points may change the gradient by up to a quarter, or by 0.04 × 10²¹ V/m² where it is small.", "Where the asymmetry is near 1, Vzz's sign and axis say little."]}, "run_times": {"this_property": ["r²SCAN+rVV10 single point with electric field gradients, 2 runs (9 atoms): 24 s (672 k-points) and 45 s (1,280 k-points) on 16 vCPUs (AMD EPYC).", "r²SCAN+rVV10 single point (9 atoms, 315 k-points): 22 s on 16 vCPUs (AMD EPYC).", "Together these used 24 vCPU-minutes."]}}